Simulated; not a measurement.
{"formula": "CaNi2AsN", "space_group": "Cmcm", "property": "Bader charges", "method": {"name": "r²SCAN, with Bader's analysis of the density", "program": "our DFT code", "known_error": "In our tests on over 100 crystals, our DFT code's and VASP's mean charges of an element differed by 0.01 e in the median, and by about 0.3 e at most, in perchlorates, where our DFT code's match a calculation with all the electrons."}, "notes": ["A Bader charge is not an oxidation state: in a salt it's usually smaller, and in an alloy it also counts how the atoms share the space.", "Our own script averages the atoms' charges, and gives any maximum of the density on a bond between two like atoms of a non-metal or metalloid to those atoms.", "Electrons between the atoms, as in an electride, count as an atom's unless the density has a maximum there.", "The remaining notes are on the crystal's structure and ground state.", "r²SCAN can give a metal moments that are too large, or that the real one lacks, and can choose the wrong order."], "caution": "The crystal's structure or ground state is in some doubt; see the notes after the results.", "values": {"mean_charges_e": {"Ca": 1.44, "Ni": 0.26, "As": -0.57, "N": -1.39}, "mean_basin_volumes_Å3": {"Ca": 11.9, "Ni": 12.1, "As": 19.1, "N": 13.3}}, "structure": {"cell": {"a": 3.65, "b": 11.163, "c": 6.725}, "sites": [["Ca", "4c", 0, 0.4642, 0.25], ["Ni", "8f", 0, 0.1592, 0.0539], ["As", "4c", 0, 0.7345, 0.25], ["N", "4a", 0, 0, 0]], "relaxed_in": "r²SCAN", "starting_structure": "a calculated one from the Alexandria database"}, "ground_state": {"method": "r²SCAN", "program": "our DFT code", "energy_above_hull_meV_per_atom": 30, "magnetic_order": "antiferromagnetic"}, "notes_on_the_results": {"notes": ["The remaining notes are on the crystal's structure and ground state.", "In its magnetic order, a distortion strains the crystal by up to 0.2% and shifts atoms by up to 0.02 Å, which is averaged out in the structure that is given."]}, "run_times": {"this_property": ["Our DFT code, r²SCAN single point with Bader charges (20 atoms, 400 k-points, spin-polarised): 72 s on 16 vCPUs (AMD EPYC)."]}}